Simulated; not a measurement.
{"formula": "Mg3VO4", "space_group": "Cmmm", "property": "surface energy and band edges", "of": {"face": "(0 1 0)", "terminations": ["Mg2O2, with MgVO2 at 2.12 Å beneath it as cut", "MgVO2, with Mg2O2 at 2.12 Å beneath it as cut"]}, "method": {"name": "r²SCAN+U (U = 1 eV on V) on a slab, with HSE06 for the band edges that are marked so", "program": "dft", "known_error": "Magnets with a gap are untested, and on ten faces of other crystals ionisation energies were on average 0.8 eV too low in r²SCAN and 0.4 eV off in HSE06, and up to 1.7 and 1.1 too low. No slab in those tests had a U."}, "notes": ["The slab was started in the crystal's magnetic order, and no other was tried at the face.", "The band edges are the crystal's own, and leave out the face's states in the gap, which either side may hold.", "The moments are sizes, for each element's outermost atoms, however deep those lie. Each is within a sphere whose radius is about 0.4 of its atom's shortest bond, so a change in that bond at the face changes the value by that alone.", "The cut breaks 16.8 Mg–O (2.10 to 2.12 Å) and 5.6 V–O (2.15 Å) bonds per nm², for the two new faces together.", "The slab's two sides differ, so its energy and stress are their means, and any pair of numbers is in the order of the terminations.", "With a U, the d or f electrons at a face may have several states, and no other was sought.", "The slab is bare and stoichiometric. A learned potential (PET-OMat) chose its cut and starting positions, from which r²SCAN+U relaxed it, with its middle held. A reconstruction may have been missed.", "The remaining notes are on the crystal's structure and ground state.", "In our tests on oxides, the gap in r²SCAN with a U missed measured ones by 0.5 eV on average, and was about as often too wide as too narrow.", "r²SCAN+U can choose the wrong magnetic order, or give one to a crystal that really has none."], "caution": "Some of these results are doubtful; see the notes after them.", "structure": {"cell": {"a": 6.017, "b": 8.494, "c": 2.976}, "sites": [["Mg", "2a", 0, 0, 0], ["Mg", "4f", 0.25, 0.25, 0.5], ["V", "2b", 0.5, 0, 0], ["O", "4h", 0.2414, 0, 0.5], ["O", "4i", 0, 0.2467, 0]], "relaxed_in": "r²SCAN+U (U = 1 eV on V)", "starting_structure": "a calculated one from the Open Quantum Materials Database", "slab": {"atoms": 80, "thickness_A": 21.2, "surface_cell": {"a": 5.95, "b": 6.71, "gamma": 63.7}}}, "values": {"mean_surface_energy_J_per_m2": 1.15, "ionisation_energy_eV": [2.45, 2.29], "electron_affinity_eV": [-0.08, -0.24], "ionisation_energy_hse06_eV": [2.93, 2.73], "electron_affinity_hse06_eV": [-0.31, -0.5], "empty_surface_states_below_conduction_bottom_eV": 1.44, "mean_tensile_surface_stress_averaged_over_directions_N_per_m": 3.1, "outer_atoms_move_out_from_slab_middle_A": [{"O": 0.03, "Mg": -0.04}, {"O": -0.01, "Mg": -0.05, "V": 0.01}], "moment_within_spheres_of_topmost_atoms_μB": [{"V": 2.2}, {"V": 2.22}], "their_moment_within_spheres_in_the_crystal_μB": [{"V": 2.2}, {"V": 2.2}]}, "ground_state": {"method": "r²SCAN+U", "program": "dft", "energy_above_hull_meV_per_atom": 6, "magnetic_order": "antiferromagnetic"}, "notes_on_the_results": {"notes": ["The lowest of the face's empty states lies only 1.20 eV under the lower of the two vacuum levels. If it's on that side, it may reach well outside the face.", "The remaining notes are on the crystal's structure and ground state.", "The lowest calculated mixture of competing phases rests on the fitted energy of V, with which that metal's compounds are usually off by 0.1 eV for each of its atoms, and seldom by over 0.3. Alloys and other metal-rich compounds of V are left out in r²SCAN+U, and one of them might lower the mixture."]}, "run_times": {"this_property": ["The learned potential PET-OMat, first guess at the structure, which DFT may not use (16 atoms): 9 s on 4 vCPUs (AMD EPYC).", "The learned potential PET-OMat, screening and relaxations of candidate slabs, 4 runs: from 16 s (at most 96 atoms) to 3.9 min (at most 96 atoms, 12 faces) on 16 vCPUs (AMD EPYC), summing to 6.6 min.", "r²SCAN+U single point, 11 runs (spin-polarised): from 19 s (48 atoms, 9 k-points, cell with vacuum) to 4.7 min (176 atoms, 10 k-points, cell with vacuum) on 16 vCPUs (AMD EPYC), summing to 13 min.", "r²SCAN+U single point, 2 runs (16 atoms, 96 k-points, spin-polarised): 21 to 22 s each on 4 vCPUs (AMD EPYC).", "r²SCAN+U relaxation in a fixed cell, 6 runs (spin-polarised, cell with vacuum): from 32 s (80 atoms, 9 k-points, 4 steps) to 5.0 min (176 atoms, 8 k-points, 6 steps) on 16 vCPUs (AMD EPYC), summing to 9.0 min.", "r²SCAN+U single point with band energies, 3 runs (spin-polarised, cell with vacuum): from 3.3 min (128 atoms, 8 k-points, bands at 22 k-points) to 20 min (176 atoms, 10 k-points, bands at 22 k-points) on 16 vCPUs (AMD EPYC), summing to 27 min.", "r²SCAN+U single point with band energies (16 atoms, 48 k-points, bands at 1 k-point, spin-polarised): 12 s on 4 vCPUs (AMD EPYC).", "HSE06 single point with band energies (16 atoms, 48 k-points, bands at 3 k-points, spin-polarised): 38 s on 16 vCPUs (AMD EPYC).", "HSE06 single point (48 atoms, 9 k-points, spin-polarised, cell with vacuum): 33 min on 16 vCPUs (AMD EPYC).", "HSE06 single point (112 atoms, 3 k-points, spin-polarised, cell with vacuum): 1.8 h on 32 vCPUs (AMD EPYC).", "HSE06 single point, unfinished (80 atoms, 6 k-points, spin-polarised, cell with vacuum): 5.5 h on 16 vCPUs (AMD EPYC).", "Together these used 171 vCPU-hours.", "These runs were for 3 cuts of its faces together."]}}